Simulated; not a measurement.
{"formula": "YPa4S5", "space_group": "I4/m", "property": "magnetic ground state among collinear orders", "method": {"name": "r²SCAN", "program": "dft", "known_error": "On compounds of Ce, Yb and the actinides in our tests, it told rightly whether a magnet has a net moment or is an antiferromagnet in 29 of 41, and gave moments to 30 of 43 that have no magnetic order. Its competing phases and elements may have used any of our builds. Put on one zero, their energies agreed within 0.13 meV per atom in nine of ten, but about one magnetic run in fifty ended in another state."}, "notes": ["The moments are spins alone, and a site's is that within a sphere whose radius is about 0.4 of its atom's shortest bond.", "The polarisation is averaged over about 0.1 eV.", "The values leave out spin–orbit coupling.", "Few compounds of Pa have been made, so a missing competing phase is likelier than usual.", "DFT can miss strong correlation in the 5f bands of protactinium, so the real states at the Fermi level may be quite different."], "caution": "Some of these results are doubtful; see the notes after them.", "structure": {"cell": {"a": 8.714, "c": 5.508}, "sites": [["Y", "2a", 0, 0, 0], ["Pa", "8h", 0.198, 0.3999, 0], ["S", "2b", 0, 0, 0.5], ["S", "8h", 0.1007, 0.7028, 0]], "relaxed_in": "r²SCAN", "starting_structure": "a calculated one from the Alexandria database"}, "values": {"magnetic_order": "ferromagnetic", "kind_of_order_is_decided_in_this_method": false, "net_moment_μB_per_formula_unit": 0.8, "magnetisation_T": 0.044, "site_moments_μB": {"Pa": 0.13}, "spin_polarisation_at_fermi_level_percent": 25, "list_of_orders": [{"order": "parallel spins (0.3 μB on Pa)", "energy_meV_per_magnetic_atom": 0}, {"order": "no moments", "energy_meV_per_magnetic_atom": 0.8}]}, "ground_state": {"method": "r²SCAN", "program": "dft", "energy_above_hull_meV_per_atom": 6}, "notes_on_the_results": {"notes": ["By their coarse meshes of k-points, the list's energies can be several meV off.", "The magnetic order is undecided, since the lowest states are too close to rank with confidence. One of them has no moments, and the values are for another. The pairs that S bridges at over 140° are Pa–S–Pa at 5.50 Å (178 to 179°) and 5.55 Å (180°). DFT often gives a metal weak moments that the real one lacks, so this one's may not be real.", "This is the lowest state found from nine collinear starts. The list's distances and energies, per Pa, are from rougher runs with fewer k-points, on the structure relaxed from parallel spins. With the full k-points, and relaxed only where that promised a gain, the best other state lies within 0.1 meV per Pa of it.", "Its states at the Fermi level have no value with spin–orbit coupling, since the ground state and the further runs with it and without it don't all have the same net moment, which may or may not be the coupling's doing."]}}